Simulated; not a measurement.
{"material": "amorphous La₆₁Nb₃₉ oxide", "nominal_atomic_percent": {"La": 21.11, "Nb": 13.49, "O": 65.4}, "how_its_cells_were_made": "The learned potential PET-MAD-S 1.6 cooled 6 melts of about 99 atoms (starting temperature 3700 to 4400 K) at 81 to 97 K/ps, with its pressure corrected to DFT's, to 45% of their starting temperature, and then to 300 K in a few ps. VASP, in r²SCAN+rVV10 without spin, then relaxed each glass's atoms and volume at 0 K. Springs kept the hot anions from pairing. So fast a quench leaves more disorder than a real glass has, and the composition may really crystallise or unmix.", "cell": "Number 3 of 6. One cell's values scatter about the glass's.", "atoms_in_the_cell": {"La": 20, "Nb": 14, "O": 65}, "structure": {"method": "A learned potential's quench, last relaxed in r²SCAN+rVV10 by our DFT code.", "cubic_cell_side_angstrom": 11.449, "positions_angstrom": {"La": [[10.73, 3.25, 6.52], [1.91, 8.98, 9.63], [1.95, 5.99, 7.61], [5.04, 5.87, 9.89], [1.18, 6.26, 3.54], [9.84, 9.54, 4.32], [3.87, 8.07, 1.3], [7.39, 7.62, 6.88], [0.32, 2.76, 2.67], [10.52, 7.63, 1.0], [4.68, 5.77, 4.44], [7.07, 9.84, 10.3], [1.43, 11.31, 6.21], [10.43, 1.14, 10.09], [5.21, 1.26, 6.3], [8.55, 4.0, 0.55], [6.2, 9.61, 4.21], [4.03, 3.61, 0.95], [0.8, 4.53, 11.09], [9.03, 5.81, 4.03]], "Nb": [[7.08, 7.15, 1.01], [4.05, 11.29, 11.06], [1.15, 10.16, 2.31], [10.53, 9.53, 8.33], [8.77, 0.25, 1.81], [2.53, 3.3, 5.32], [6.61, 2.15, 9.53], [8.77, 0.35, 6.84], [2.58, 2.59, 8.82], [6.84, 2.61, 3.45], [6.85, 4.25, 6.82], [4.4, 9.01, 7.33], [10.6, 6.71, 9.14], [3.82, 0.51, 3.05]], "O": [[6.44, 5.73, 7.96], [8.64, 6.22, 1.78], [3.63, 7.49, 8.51], [0.13, 5.46, 1.63], [10.53, 2.86, 0.38], [5.5, 3.74, 2.92], [2.47, 10.41, 0.3], [6.03, 7.59, 2.53], [9.22, 7.8, 8.3], [8.35, 2.49, 10.04], [10.21, 1.36, 7.82], [0.86, 2.53, 9.44], [4.35, 3.58, 5.75], [7.46, 1.62, 1.8], [3.29, 1.33, 4.7], [0.92, 9.96, 4.15], [5.26, 10.25, 0.54], [5.98, 0.56, 10.23], [9.16, 1.41, 5.43], [6.08, 8.99, 8.26], [10.82, 10.07, 1.84], [5.76, 3.36, 10.64], [2.98, 1.39, 7.38], [8.05, 10.33, 2.87], [8.58, 4.11, 7.18], [1.86, 0.51, 2.52], [5.74, 3.07, 7.99], [0.93, 2.07, 5.16], [10.16, 0.98, 2.7], [5.03, 7.83, 5.95], [10.51, 10.36, 6.52], [6.92, 5.53, 5.38], [11.03, 5.37, 7.92], [7.26, 1.07, 7.76], [1.0, 6.65, 9.88], [3.37, 6.92, 3.15], [8.9, 11.31, 0.01], [2.41, 3.86, 3.53], [8.12, 7.99, 4.73], [7.83, 10.4, 5.88], [8.29, 8.44, 0.37], [3.88, 10.12, 3.1], [8.32, 3.69, 3.05], [5.79, 7.82, 11.12], [1.46, 8.36, 1.71], [10.98, 4.58, 4.52], [4.24, 1.19, 1.37], [9.91, 5.78, 10.62], [10.83, 8.63, 10.15], [3.61, 5.87, 0.3], [2.57, 9.59, 7.27], [3.06, 4.37, 9.27], [4.84, 10.44, 6.11], [0.3, 8.06, 7.77], [8.96, 10.53, 8.74], [1.69, 3.67, 7.09], [3.46, 1.63, 10.19], [10.6, 7.53, 3.49], [0.43, 10.73, 8.89], [6.84, 2.8, 5.33], [3.97, 10.27, 9.48], [2.52, 5.5, 5.46], [6.73, 5.49, 0.19], [5.72, 0.81, 3.79], [1.9, 3.11, 0.97]]}}, "density": {"method": "The volume that VASP's r²SCAN+rVV10 gave after the learned potential's quench.", "known_error": "It was 4% from the measured density (root mean square) in 45 oxide glasses and dense films.", "g_per_cm3": 5.66}, "thermal_conductivity": {"method": "Calculated by the harmonic theory of Allen and Feldman, in r²SCAN+rVV10 without spin, by our plane-wave PAW DFT code. That relaxed the cell's atoms again at its volume, to 0.003 eV/Å, and found its force constants by perturbation theory, at 500 eV and Γ. They were interpolated to 4×4×4 wavevectors, with the long-ranged forces of the Born charges. A mode's diffusivity sums its couplings to the others by the heat flux, and we gave that sum's delta function a Gaussian's standard deviation of 0.94 meV, which is four spacings of the lower half of the modes. The modes have Bose–Einstein statistics, and the structure is frozen at every temperature. Anharmonicity, the long free paths of sound waves, any electrons' heat and a film's interfaces are left out.", "known_error": "It usually reads low, and it failed its check on films. For about 55 bulk oxide glasses at room temperature, it gave a median 0.8 of the measured value, and 0.65 to 1.1 for eight in ten. About a quarter of those were measured as diffusivities, which we multiplied by our own heat capacities. For 19 oxide and nitride films the median was 0.8 too, but that range was 0.5 to 1.6, and it predicted the changes between one laboratory's films no better than assuming none. In–Zn and In–Ga–Zn oxides read 0.45 to 0.75, and no oxide of Hf or Zr could be checked. Other temperatures are nearly unchecked, and the cold values can be much lower still, as Si₃N₄'s was at 100 K.", "cautions": ["Some of these results are doubtful; see the notes after them."], "at_300_k_w_per_m_k": 0.728, "along_x_y_and_z_at_300_k_w_per_m_k": [0.733, 0.732, 0.719], "by_temperature_w_per_m_k": {"100 K": 0.408, "150 K": 0.535, "200 K": 0.623, "250 K": 0.684, "300 K": 0.728, "400 K": 0.782, "500 K": 0.812, "600 K": 0.83}, "notes_on_the_results": {"cautions": ["In this cell, some interpolated modes away from Γ are imaginary, and are left out."]}}, "dielectric_response": {"method": "Perturbation theory in r²SCAN+rVV10 by our DFT code, on a shifted 2×2×2 mesh, with the ions' part from the harmonic modes at Γ. One soft mode can dominate that part in a cell.", "known_error": "These weren't themselves checked against measurements. In 356 oxide cells both constants were a median 2% above those of a method in VASP, whose static constant erred by about 25% against measured oxides. That one was 1.6 to 1.8 times too high for five of nine films with much La or Zr, and only 0.4 to 0.6 of the four highest measured constants, those of Nb₂O₅, SrTa₂O₆, LaLuO₃ and a bismuth borate.", "electronic_dielectric_constant": 4.33, "static_dielectric_constant": 25.9, "mean_born_charges_e": {"La": 4.28, "Nb": 5.42, "O": -2.48}}, "run_times": ["r²SCAN+rVV10 relaxation, perturbation theory with a field and Allen–Feldman sums in our DFT code (99 atoms): 656 s on 16 vCPUs (AMD EPYC)."]}